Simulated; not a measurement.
{"formula": "CuMnZrS4", "space_group": "Imma", "property": "phonon spectrum", "method": {"name": "harmonic phonons by finite displacements in r²SCAN", "program": "The DFT code for the forces and phonopy 4.13 for the interpolation, with our own scripts for the force constants and sums", "known_error": "In our tests on crystals that r²SCAN makes magnetic metals, the highest optical frequency at Γ, without any longitudinal shift, was typically 4% from the measured one and at worst 19% (12 crystals), but it gave a stable ferromagnet (hcp Co) a large imaginary mode in two programs."}, "notes": ["The force constants are from frozen waves at 5 distinct wavevectors, on a superlattice that is at least 14 Å across. The softest waves were calculated again with more k-points.", "The electrons are smeared by 0.15 eV, which weakens any anomaly that comes from the Fermi surface.", "The sums over the modes are given whether or not the crystal survives to each temperature, and leave out anharmonicity, thermal expansion, the electrons' part and the spins' part.", "The k-points can move a metal's low modes far: in our tests a denser mesh raised one by half in one metal, and made a large imaginary one real in another.", "An instability that the Fermi surface causes between the calculated wavevectors could be missed, as could a weak one to a uniform strain.", "The Debye temperature is that of a Debye spectrum with the same mean frequency, and can lie far from the usual one, which rests on the sound waves.", "The dispersion's lines are in the reciprocal axes of the conventional cell, and run from Γ up to the wave that doubles the primitive cell. A point with * is interpolated, which is least sure for the lowest branches, and can make a real mode imaginary.", "Wavevectors q are in the reciprocal axes of the conventional cell.", "The remaining notes are on the crystal's structure and ground state.", "Without a U, r²SCAN can turn an insulating sulfide or selenide with moments into a metal, as r²SCAN did GaV₄S₈ in our tests, though most such metals had no gap in HSE06 either.", "r²SCAN can give a metal moments that are too large, or that the real one lacks, and can choose the wrong order."], "caution": "Some of these results are doubtful; see the notes after them.", "values": {"has_imaginary_modes": false, "highest_frequency_cm-1": 377, "optical_frequencies_at_gamma_cm-1": [69, 71, 75, 94, 95, 97, 99, 103, 103, 119, 122, 135, 144, 167, 175, 184, 186, 194, 198, 206, 210, 216, 221, 224, 226, 232, 244, 265, 271, 274, 282, 312, 314, 321, 322, 322, 342, 367, 377], "frequencies_at_zone_boundary_cm-1": {"q = (0, 0, 1)": [34, 45, 65, 70, 75, 78, 83, 97, 98, 105, 112, 115, 128, 146, 150, 156, 157, 162, 174, 181, 187, 189, 193, 205, 211, 227, 232, 236, 244, 247, 247, 260, 279, 307, 313, 317, 318, 324, 332, 336, 353, 362], "q = (0, 1/2, 1/2)": [40, 41, 70, 76, 79, 83, 86, 92, 103, 108, 116, 139, 143, 155, 156, 157, 160, 162, 164, 182, 185, 190, 194, 196, 208, 215, 217, 233, 238, 250, 259, 265, 280, 296, 310, 319, 321, 336, 336, 338, 360, 361], "q = (1/2, 0, 1/2)": [56, 57, 58, 59, 88, 91, 98, 105, 105, 114, 128, 134, 134, 143, 150, 153, 161, 164, 173, 174, 178, 199, 204, 209, 215, 218, 226, 242, 254, 254, 256, 260, 277, 295, 312, 314, 318, 323, 334, 334, 365, 366], "q = (1/2, 1/2, 0)": [65, 65, 66, 66, 84, 84, 96, 96, 107, 107, 130, 130, 136, 136, 143, 143, 158, 158, 168, 168, 191, 191, 208, 208, 214, 214, 241, 241, 248, 248, 258, 258, 288, 288, 315, 315, 321, 321, 345, 345, 352, 352]}, "dispersion_cm-1": {"(ζ, 0, 0)": {"ζ = 0": [0, 0, 0, 69, 71, 75, 94, 95, 97, 99, 103, 103, 119, 122, 135, 144, 167, 175, 184, 186, 194, 198, 206, 210, 216, 221, 224, 226, 232, 243, 265, 271, 274, 282, 312, 314, 321, 321, 322, 342, 367, 377], "ζ = 1/2*": [44, 56, 60, 64, 72, 88, 90, 103, 106, 107, 117, 124, 132, 138, 151, 156, 157, 160, 174, 174, 177, 197, 201, 208, 219, 228, 231, 238, 251, 252, 255, 261, 281, 296, 314, 315, 315, 322, 325, 338, 362, 367], "ζ = 1": [34, 45, 65, 70, 75, 78, 83, 97, 98, 105, 112, 115, 128, 146, 150, 156, 157, 162, 174, 181, 187, 189, 193, 205, 211, 227, 232, 236, 244, 247, 247, 260, 279, 307, 313, 317, 318, 324, 332, 336, 353, 362]}, "(0, ζ, 0)": {"ζ = 0": [0, 0, 0, 69, 71, 75, 94, 95, 97, 99, 103, 103, 119, 122, 135, 144, 167, 175, 184, 186, 194, 198, 206, 210, 216, 221, 224, 226, 232, 243, 265, 271, 274, 282, 312, 314, 321, 321, 322, 342, 367, 377], "ζ = 1/2*": [33, 55, 72, 74, 75, 78, 80, 80, 91, 101, 107, 127, 139, 146, 153, 163, 164, 169, 172, 178, 185, 186, 190, 193, 203, 219, 229, 231, 236, 248, 257, 266, 281, 296, 314, 315, 318, 334, 336, 347, 349, 364], "ζ = 1": [34, 45, 65, 70, 75, 78, 83, 97, 98, 105, 112, 115, 128, 146, 150, 156, 157, 162, 174, 181, 187, 189, 193, 205, 211, 227, 232, 236, 244, 247, 247, 260, 279, 307, 313, 317, 318, 324, 332, 336, 353, 362]}, "(0, 0, ζ)": {"ζ = 0": [0, 0, 0, 69, 71, 75, 94, 95, 97, 99, 103, 103, 119, 122, 135, 144, 167, 175, 184, 186, 194, 198, 206, 210, 216, 221, 224, 226, 232, 243, 265, 271, 274, 282, 312, 314, 321, 321, 322, 342, 367, 377], "ζ = 1/2*": [41, 47, 70, 72, 73, 77, 88, 95, 98, 108, 109, 124, 124, 139, 149, 153, 164, 171, 176, 179, 194, 195, 196, 202, 212, 223, 229, 233, 238, 244, 256, 269, 275, 289, 313, 315, 321, 324, 329, 338, 361, 372], "ζ = 1": [34, 45, 65, 70, 75, 78, 83, 97, 98, 105, 112, 115, 128, 146, 150, 156, 157, 162, 174, 181, 187, 189, 193, 205, 211, 227, 232, 236, 244, 247, 247, 260, 279, 307, 313, 317, 318, 324, 332, 336, 353, 362]}}, "density_of_states": {"bin_width_cm-1": 20, "percent_of_modes": [0, 1, 3, 8, 8, 7, 5, 8, 8, 8, 6, 7, 7, 4, 2, 7, 6, 4, 3]}, "mean_frequency_cm-1": 196, "mean_frequency_by_element_cm-1": {"Cu": 127, "Mn": 168, "Zr": 135, "S": 235}, "debye_temperature_of_the_mean_frequency_K": 376, "widest_gap_cm-1": 0, "zero_point_energy_meV_per_atom": 36.4, "vibrational_free_energy_meV_per_atom": {"50 K": 36, "100 K": 33, "200 K": 16, "298 K": -11, "600 K": -136, "1000 K": -361}, "vibrational_entropy_J_per_K_mol_atoms": {"50 K": 3.0, "100 K": 9.8, "200 K": 22.0, "298 K": 30.8, "600 K": 47.4, "1000 K": 60.0}, "isochoric_heat_capacity_J_per_K_mol_atoms": {"50 K": 6.0, "100 K": 13.9, "200 K": 20.8, "298 K": 22.9, "600 K": 24.4, "1000 K": 24.7}, "isochoric_specific_heat_at_298_K_J_per_g_K": 0.474, "mean_on_site_force_constant_N_per_m": {"Cu": 72, "Mn": 104, "Zr": 134, "S": 119}, "rms_displacement_along_one_axis_at_298_K_Å": {"Cu": 0.112, "Mn": 0.095, "Zr": 0.107, "S": 0.1}, "rms_displacement_along_one_axis_at_0_K_Å": {"Cu": 0.05, "Mn": 0.047, "Zr": 0.044, "S": 0.053}, "rms_displacement_by_axis_at_298_K_Å": {"Cu": {"a": 0.111, "b": 0.11, "c": 0.116}, "Mn": {"a": 0.1, "b": 0.092, "c": 0.094}, "Zr": {"a": 0.099, "b": 0.109, "c": 0.114}, "S": {"a": 0.098, "b": 0.097, "c": 0.105}}}, "structure": {"cell": {"a": 7.297, "b": 7.26, "c": 10.156}, "sites": [["Cu", "4e", 0, 0.25, 0.619], ["Mn", "4a", 0, 0, 0], ["Zr", "4c", 0.25, 0.25, 0.25], ["S", "8h", 0, 0.0023, 0.245], ["S", "8i", 0.2344, 0.25, 0.999]], "relaxed_in": "r²SCAN", "starting_structure": "a calculated one, made by putting other elements into a structure from the Materials Project or the Crystallography Open Database and relaxing it with the learned potential PET-OMat"}, "ground_state": {"method": "r²SCAN", "program": "dft", "energy_above_hull_meV_per_atom": 11, "magnetic_order": "ferromagnetic"}, "notes_on_the_results": {"notes": ["The zone's boundary is listed only where a wave doubles the cell. The softest mode there has 47% of its kinetic energy on S, 33% on Cu and 20% on Zr.", "The spectrum has no gap wider than 6 cm⁻¹.", "It's calculated as a metal, without LO–TO splitting, so if the real crystal has a gap, the top of each band of modes may be too low.", "The forces are those of its calculated ferromagnetic order at 0 K."]}, "run_times": {"this_property": ["r²SCAN single point, 74 runs (spin-polarised): from 19 s (14 atoms, 6×6×6 k-mesh) to 5.1 min (28 atoms, 256 k-points) on 16 vCPUs (AMD EPYC), summing to 2.2 h.", "phonopy, phonon spectrum and thermal properties from given force constants (14 atoms): 2 s on 4 vCPUs (AMD EPYC).", "phonopy, phonon density of states from given force constants (14 atoms): 2 s on 4 vCPUs (AMD EPYC).", "phonopy, phonon dispersion from given force constants (14 atoms): 2 s on 4 vCPUs (AMD EPYC).", "Together these used 36 vCPU-hours."]}}